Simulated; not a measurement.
{"formula": "Li8NpSe6", "space_group": "R-3", "property": "magnetic ordering temperature, exchange couplings and magnons", "method": {"name": "r²SCAN fit to collinear orders' energies, with a classical Monte Carlo", "program": "The DFT code and UppASD 6.0.2", "known_error": "Our tests had too few crystals with such spins to give its error."}, "notes": ["These values belong to the calculated collinear order, which may well not be the real one, and another order would have others.", "The couplings are from the energies of collinear orders, with the relaxed crystal held. 6 runs were made, in cells of up to 30 atoms. The k-meshes have 18 to 25 points.", "The Curie–Weiss temperature is much rougher than an ordering temperature, and can have the wrong sign where couplings compete.", "With the same couplings, quantum spins S would have mean-field and Curie–Weiss temperatures (S + 1)/S times as large as these classical ones.", "The remaining notes are on the crystal's structure and ground state.", "A partly filled 5f shell has several states in r²SCAN, and a calculation can end in one that is up to 0.1 eV per atom above the lowest, with another gap and another ranking of the magnetic orders.", "The ground state's moments on neptunium are the spins alone, without the orbital moments that spin–orbit coupling brings. The real moments on neptunium, and their order, may be quite different, or they may vanish.", "r²SCAN puts the filled 5f levels of neptunium too high and the empty ones too low, so the real gap may be much wider than r²SCAN's.", "With spin–orbit coupling a gap in r²SCAN is usually too narrow, so it needn't be nearer the real one than the gap without.", "r²SCAN can choose the wrong magnetic order, or give one to a crystal that really has none."], "caution": "Some of these results are doubtful; see the notes after them.", "structure": {"cell": {"a": 7.174, "c": 20.128}, "sites": [["Li", "6c", 0, 0, 0.3365], ["Li", "18f", 0.0078, 0.3497, 0.877], ["Np", "3a", 0, 0, 0], ["Se", "18f", 0.0053, 0.3263, 0.0806]], "relaxed_in": "r²SCAN", "starting_structure": "a calculated one from the Alexandria database"}, "values": {"neel_temperature_K": null}, "ground_state": {"method": "r²SCAN", "program": "dft", "energy_above_hull_meV_per_atom": 3, "magnetic_order": "antiferromagnetic"}, "notes_on_the_results": {"notes": ["Because of the f moments of Np, none of the figures below is given as a value.", "They are fitted to E = −Σ J e·e over pairs of unit vectors, so a positive J favours parallel spins. There are 2 couplings, out to 7.9 Å, which take in those of longer bonds. The fit misses the energies by 0.02 meV per spin, where those energies span 0.82 meV per spin. So large a misfit could hide weak couplings that matter, so the results are rough. The spins are Np 3.0 μB, by the orders' net moments. Spin–orbit coupling is left out, and the functional describes the f moments of Np badly, so what follows may be far from the truth.", "The chief couplings in meV, each with the first atom's number of such neighbours and how their spins lie: Np–Np −0.15 (6 at 7.17 Å, 67% opposed), −0.06 (6 at 7.88 Å, 67% opposed).", "All of one atom's couplings add up to: Np +0.41 meV. In such a sum each counts as positive where it favours this order. In the model, parallel spins lie 0.82 meV per spin above this order, with the structure held.", "Cooled in UppASD, the model ends in a spiral or canted state, 0.03 meV per spin below this order. That gain is 11.1% of the cooled state's energy. In that state the Np–Np pairs at 7.17 Å that are parallel in this order have a mean cosine of 0.00, and the Np–Np pairs at 7.17 Å that are opposed in this order have a mean cosine of −0.71. The gain is under twice what the fit misses its own energies by, so it doesn't show which state is really lower.", "In a classical Monte Carlo (UppASD) the cooled state orders at 0.60 K, against 1.8 K in mean field. That state isn't the collinear order that was calculated. In one direction the order has next to no stiffness, so the Monte Carlo's figure depends much on the shape of the sample that was simulated, and isn't given as a value. The Curie–Weiss temperature is −4.7 K for these classical spins.", "The remaining notes are on the crystal's structure and ground state.", "The spins lie 7.2 Å or more apart and hardly couple, so they would be paramagnetic at all but the lowest temperatures.", "The ground state's band edges weren't searched for again with spin–orbit coupling, so its gap with that may be too wide."]}, "run_times": {"this_property": ["r²SCAN single point, 6 runs (30 atoms, spin-polarised): from 14 s (25 k-points) to 65 s (18 k-points) on 16 vCPUs (Intel Xeon), summing to 4.5 min.", "UppASD, classical Heisenberg Monte Carlo temperature scan with the model's ground state (2 spins and 12 couplings per cell, supercells of some thousands of spins): 19 s on 16 vCPUs (Intel Xeon).", "Together these used 77 vCPU-minutes."]}}